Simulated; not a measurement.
{"formula": "In2CrZr2Se6", "space_group": "C2/m", "property": "lattice thermal conductivity", "of": {"temperature_K": 300}, "method": {"name": "harmonic phonons by finite displacements in r²SCAN+rVV10", "program": "Our DFT code for the forces and phonopy 4.13 for the interpolation, with our own scripts for the force constants and sums", "known_error": "In our tests of r²SCAN, 11 of 136 crystals with a measured structure had an imaginary mode, and in 7 crystals whose lowest mode was at 20i to 73i cm⁻¹, VASP's lay within 9 cm⁻¹ of it."}, "notes": ["The electrons are smeared by 0.15 eV, which weakens any anomaly that comes from the Fermi surface.", "The k-points can move a metal's low modes far: in our tests a denser mesh raised one by half in one metal, and made a large imaginary one real in another.", "Wavevectors q are in the reciprocal axes of the conventional cell. After ≡ comes the shortest equivalent one.", "The remaining notes are on the crystal's structure and ground state.", "r²SCAN+rVV10 can choose the wrong magnetic order, or give one to a crystal that really has none."], "caution": "The crystal's structure or ground state is in some doubt; see the notes after the results.", "structure": {"cell": {"a": 6.58, "b": 11.399, "c": 7.898, "beta": 106.07}, "sites": [["In", "4g", 0, 0.1672, 0], ["Cr", "2c", 0, 0, 0.5], ["Zr", "4h", 0, 0.3285, 0.5], ["Se", "4i", 0.2574, 0, 0.305], ["Se", "8j", 0.2413, 0.1648, 0.709]], "relaxed_in": "r²SCAN+rVV10", "starting_structure": "a calculated one from the Alexandria database"}, "values": {"conductivity_W_per_m_K": null}, "ground_state": {"method": "r²SCAN+rVV10", "program": "our DFT code", "energy_above_hull_meV_per_atom": 59, "magnetic_order": "antiferromagnetic", "kind_of_order_is_decided_in_this_method": false}, "notes_on_the_results": {"notes": ["No conductivity was calculated, since the Boltzmann equation needs every phonon to be real.", "There are imaginary modes at 1 of the 6 wavevectors that were calculated. The lowest calculated mode is 32i cm⁻¹ at q = (1, 0, 1/2) ≡ (0, 1, 1/2). It has 61% of its kinetic energy on Se and 34% on Zr. So in r²SCAN the crystal would distort at 0 K, but that functional can invent such a mode in a magnetic metal. In our test it gave a stable ferromagnet (hcp Co) a mode of about 250i cm⁻¹ in two codes, where PBEsol has a real one at 266 cm⁻¹.", "The remaining notes are on the crystal's structure and ground state.", "The magnetic order is undecided, since the lowest states are too close to rank with confidence.", "Calculated moments can open a gap as narrow as this crystal's in one that is really a metal, as r²SCAN's do in TaSe₂, though a real gap may also be wider."]}, "run_times": {"this_property": ["Our DFT code, r²SCAN+rVV10 single point, 130 runs (spin-polarised): from 42 s (22 atoms, 120 k-points) to 12 min (44 atoms, 126 k-points) on 16 vCPUs, summing to 8.7 h.", "phonopy, phonon spectrum and thermal properties from given force constants (11 atoms): 2 s on 4 vCPUs (AMD EPYC).", "phonopy, phonon density of states from given force constants (11 atoms): 2 s on 4 vCPUs (AMD EPYC).", "Together these used 140 vCPU-hours."]}}